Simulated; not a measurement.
{"formula": "Li2Pd3B", "space_group": "P4_332", "property": "the elastic constants, and the bulk, shear and Young's moduli, in a hybrid", "method": {"name": "small strains in a hybrid, starting from the crystal as relaxed in B3LYP", "program": "dft", "run_in": "B3LYP", "as_run": ["The DFT code strained the relaxed crystal in B3LYP. Its stresses are corrected for a coarse k-mesh by runs of r²SCAN. r²SCAN has next to no gap there, so that correction is rough. With unscreened exchange a metal's shear constants may be further off."], "in_general": "The crystal is strained slightly along each independent direction, in the hybrid that relaxed it and its own magnetic order. Each cell's atoms are relaxed on a coarse k-mesh, and r²SCAN's change of stress on a fine one corrects for that, except in a magnetic or correlated insulator, or where a strain nearly closes r²SCAN's gap. The moduli are Hill's means at 0 K. The DFT code relaxes the crystal and each strained cell's atoms, and gives the stresses. Our own scripts combine them and fit the constants.", "caveats": ["Those differ slightly, which adds to the error of any difference between the runs, and can by itself fail a check."]}, "caution": "Some of these results are doubtful; see the notes after them.", "values": {"bulk_modulus_in_GPa": 109, "shear_modulus_in_GPa": 25, "Young's_modulus_in_GPa": 69}, "structure": {"cell": {"a": 6.863}, "sites": [["Li", "8c", 0.4463, 0.4463, 0.4463], ["Pd", "12d", 0.125, 0.694, 0.556], ["B", "4a", 0.125, 0.125, 0.125]], "relaxed_in": "B3LYP", "starting_structure": "a measured one from the Crystallography Open Database"}, "notes_on_the_results": {"notes": ["The DFT code strained the relaxed crystal in B3LYP. Its stresses are corrected for a coarse k-mesh by runs of r²SCAN. r²SCAN has next to no gap there, so that correction is rough. With unscreened exchange a metal's shear constants may be further off.", "Elastic constants in GPa (atoms relaxed under strains of about 2%): C₁₁ = 125, C₁₂ = 100, C₄₄ = 39.9.", "A polycrystal, by Hill's mean: bulk modulus 109 GPa, shear modulus 24.8 GPa, Young's modulus 69.2 GPa, Poisson's ratio 0.39. The crystal is so anisotropic that the mean is only a rough guide, since Reuss's and Voigt's bounds put the shear modulus between 20.8 and 28.8 GPa.", "A strain moves atoms by up to 0.12 Å, so a constant may depend on the strain's size.", "With 32 k-points on the coarse mesh in place of 27, the bulk and shear moduli are 109 and 26.7 GPa, and single strains' stiffnesses move by up to 9%.", "Held at the hybrid's lattice and not its own, and with its atoms relaxed, r²SCAN gives a bulk modulus of 104 GPa and a shear modulus of 27.2 GPa."], "on_the_method": {"caveats": ["With 32 k-points on the coarse mesh in place of 27, the bulk and shear moduli are 109 and 26.7 GPa, and single strains' stiffnesses move by up to 9%."]}}, "run_times": {"this_calculation": ["r²SCAN relaxation in a fixed cell for the elastic constants, 3 runs (24 atoms, 9×9×9 k-mesh): from 40 s (3 steps) to 6.1 min (9 steps) on 16 vCPUs (AMD EPYC), summing to 12 min.", "B3LYP relaxation in a fixed cell for the elastic constants, 2 runs (24 atoms, 3×3×3 k-mesh): 5.8 min (8 steps) and 6.6 min (7 steps) on 16 vCPUs (AMD EPYC).", "r²SCAN single point for the elastic constants, 4 runs (24 atoms): from 17 s (3×3×3 k-mesh) to 20 s (32 k-points) on 4 vCPUs (AMD EPYC), summing to 73 s.", "r²SCAN single point for the elastic constants, 2 runs (24 atoms, 9×9×9 k-mesh): 42 s to 1.7 min each on 16 vCPUs.", "B3LYP single point for the elastic constants, 2 runs (24 atoms, 32 k-points): 2.7 to 3.1 min each on 16 vCPUs (Intel Xeon).", "Together these used 8.7 vCPU-hours."]}}